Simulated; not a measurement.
{"property": "cleavage", "host": "Pt", "host_structure": "fcc", "plane": "(1 0 0)", "series": ["The cleavage of fcc Pt", "The cleavage of fcc crystals on (1 0 0)"], "definition": "The work of separation is the energy to part the crystal at a cut, per unit area, and so is the sum of the two new faces' energies. The rigid one moves the two sides apart with no atom relaxed, and the traction is its slope with the opening. The cut is the one with the lowest relaxed work that was found in the plane's own cell, and the lowest work also counts any wider cell that was searched. Griffith's toughness is the stress intensity at which a sharp mode-I crack on this plane releases the lowest work, by anisotropic elasticity in plane strain. It is given as a range over the directions of the crack's front. It leaves out lattice trapping and plastic flow, so a ductile metal's real toughness is far higher. The z axis is the plane's normal, so a slab's upper face is (1 0 0).", "method": "r²SCAN in VASP 6.6.1 (a patched build), on 8 atoms that are 15.8 Å thick, in a cell of 2.79 × 2.79 Å, with about 12.5 Å of vacuum once they're apart. The learned potential PET-MAD ranked 1 cut of the plane's own cell, and searched the lowest for other forms, in 32 relaxations from shakes and bursts of heat. It searched 2 doubled cells and the 2×2 one likewise, for reconstructions and stepped cuts, in 271 more. r²SCAN then relaxed the starts that are listed, and every value and structure here is DFT's. No atom was added or removed, and a reconstruction of a longer period would be missed. Proposed forms in which a layer peels off, or a whole dense plane of a clean face slides onto other sites, were left out, since in a metastable crystal they begin another phase. The slab's middle, with 2 of its atoms, was held as in the crystal. The rest was relaxed on 162 k-points, and the energy is on 441 k-points, with Methfessel–Paxton smearing of 0.16 eV and, where its faces differ, a dipole correction. A relaxation had that only if the slab has a gap and its two vacuum levels differ by over 1 eV. The closed cell has the same points in the plane, and its cut was opened by lengthening its third vector, with fewer points along that as it opens, which can move the curve's tail by up to 3% of the work. All values are from plane waves to 600 eV and the PAW dataset Pt_sv_GW. Stresses were corrected for the basis's Pulay stress. The clean cells were run without spin. PBEsol, RPBE and r²SCAN+rVV10 repeated the key energies, and the traction at r²SCAN's peak, as single points on its structures, strained to their own lattices, but for r²SCAN+rVV10, which is on r²SCAN's. The other functionals had the starting moments of r²SCAN's magnetic states, and tried no others. Bader's charges are from critic2. Neighbours are listed out to 3.40 Å, or to 1.22 times the nearest one's distance if that is more, and gaps are those on the k-mesh. There is no spin–orbit coupling, zero-point motion or temperature.", "known_errors": "The main method missed its check against published measurements, most of them taken from abstracts or at second hand: Griffith's toughness was off by 64% (1.3 MPa√m) at the median of 12 measured planes of metallic crystals, and too low in 9, as plastic flow adds to the real one, and the order was right in 60% of the pairs whose measurements differ by over 30%. The plane of lowest toughness was one that is seen to cleave most readily in 36 of 47 crystals. In a sample of planes, a finer k-mesh or a thicker slab moved the work by under 1%, but by 3% where a face reconstructs deeply. Single points in a second code, our DFT code, on the same structures gave most works within 2%, and all within about 4%. With dispersion a slab still attracts its images: twice the vacuum raised such functionals' works by up to 0.013 J/m², which is 3% of a layered crystal's. A harder search of the wider cells was then added wherever a wider form competes, except in metallic elements, but such a plane may have a still lower one. The traction is that of the cut of the lowest rigid work, and on the learned potential another cut's peak is over 10% lower in 4% of planes.", "doubts": ["r²SCAN gives the unstrained Pt moments of up to 0.41 μB, which lower it by 3 meV an atom. It isn't a ferromagnet, so that was taken as the functional's error, and its own atoms were given no moments."], "rigid_work_of_separation_J_per_m2": {"r2SCAN": 4.21, "PBEsol": 4.57, "RPBE": 3.29, "r2SCAN+rVV10": 5.02}, "relaxed_work_of_separation_J_per_m2": {"r2SCAN": 4.16, "PBEsol": 4.52, "RPBE": 3.25, "r2SCAN+rVV10": 4.95}, "agreement_on_the_lowest_work": "The methods span 1.7 J/m², or 40% of their mean size.", "peak_traction_GPa": {"r2SCAN": 30.0, "PBEsol": 33.4, "RPBE": 25.8, "r2SCAN+rVV10": 32.5}, "agreement_on_the_traction": "The methods span 7.6 GPa, or 25% of their mean size.", "opening_at_the_peak_r2SCAN_ang": 0.54, "Griffith_toughness_r2SCAN_MPa_sqrt_m": [0.82, 0.82], "stiffness_along_the_normal_r2SCAN_GPa": 328, "cut": {"bonds_broken_in_the_cell": "4 Pt–Pt of 2.79 Å", "outermost_atoms": "1 Pt on both faces", "gap_between_its_atomic_planes_ang": 1.97, "bonds_broken_per_nm2": 51.5, "rigid_work_per_broken_bond_r2SCAN_eV": 0.51}, "perfect_crystal_r2SCAN": {"space_group": "Fm-3m (225)", "conventional_cell_to_which_the_indices_refer": {"a_ang": 3.94}, "atoms": [{"element": "Pt", "neighbours_ang": "12 Pt at 2.786", "bader_charge_e": 0.0}]}, "rigid_opening_r2SCAN": {"columns": ["opening_ang", "energy_J_per_m2", "traction_GPa"], "rows": ["0 | 0.0 | 0.07", "0.15 | 0.137 | 16.7", "0.3 | 0.464 | 25.8", "0.45 | 0.886 | 29.5", "0.54 | 1.155 | 30.0", "0.6 | 1.336 | 29.8", "0.8 | 1.912 | 27.3", "1.05 | 2.531 | 22.1", "1.4 | 3.174 | 14.8", "1.9 | 3.716 | 7.53", "2.6 | 4.047 | 2.63", "3.6 | 4.179 | 0.47", "apart | 4.209 | –"]}, "starts_on_the_coarser_mesh_r2SCAN": [{"start": "the rigid cut", "work_J_per_m2": 4.16, "ended": "as the one given"}, {"start": "a shake of the best", "work_J_per_m2": 4.16}], "relaxed_slab_r2SCAN": {"work_function_eV": 5.75, "outermost_atoms_of_either_face": [{"element": "Pt", "depth_ang": 0.0, "moved_outwards_ang": -0.07, "moved_sideways_ang": 0.0, "neighbours_ang": "4 Pt at 2.745, 4 Pt at 2.786", "bader_charge_e": -0.06}, {"element": "Pt", "depth_ang": 1.91, "moved_outwards_ang": -0.01, "moved_sideways_ang": 0.0, "neighbours_ang": "4 Pt at 2.745, 8 Pt at 2.782", "bader_charge_e": 0.06}], "structure": {"cell_ang": [[2.786, 0.0, 0.0], [0.0, 2.786, 0.0], [0.0, 0.0, 26.3]], "atoms_ang": ["Pt 1.393 1.393 6.317", "Pt 2.786 2.786 8.229", "Pt 4.179 4.179 10.188", "Pt 5.572 5.572 12.160", "Pt 6.965 6.965 14.129", "Pt 8.357 8.357 16.101", "Pt 9.750 9.750 18.060", "Pt 11.143 11.143 19.972"]}}, "run_times": ["r²SCAN relaxation of the crystal, in VASP (1 atoms): 177 s on 16 vCPUs (AMD EPYC).", "a search of cuts and their faces on the learned potential PET-MAD (8 atoms): 86 s on 16 vCPUs (AMD EPYC).", "r²SCAN relaxation of a slab, in VASP (8 atoms): 1,146 s on 16 vCPUs (AMD EPYC).", "r²SCAN relaxation of a slab, from a shake, in VASP (8 atoms): 962 s on 16 vCPUs (AMD EPYC).", "r²SCAN single point of the closed cell, in VASP (8 atoms): 291 s on 16 vCPUs (AMD EPYC).", "r²SCAN single point of a slab, in VASP, 2 runs (8 atoms): 481 to 513 s each on 16 vCPUs (AMD EPYC).", "r²SCAN single point of a partly opened cut, in VASP, 11 runs (8 atoms): 365 to 760 s each on 16 vCPUs (AMD EPYC, Intel Xeon).", "PBEsol relaxation of the crystal, in VASP (1 atoms): 25 s on 16 vCPUs (AMD EPYC).", "PBEsol single point of the closed cell, in VASP (8 atoms): 51 s on 16 vCPUs (Intel Xeon).", "PBEsol single point of a slab, in VASP, 2 runs (8 atoms): 149 to 174 s each on 16 vCPUs (AMD EPYC).", "PBEsol single point of a partly opened cut, in VASP (8 atoms): 175 s on 16 vCPUs (AMD EPYC).", "RPBE relaxation of the crystal, in VASP (1 atoms): 25 s on 16 vCPUs (AMD EPYC).", "RPBE single point of the closed cell, in VASP (8 atoms): 89 s on 16 vCPUs (AMD EPYC).", "RPBE single point of a slab, in VASP, 2 runs (8 atoms): 224 to 263 s each on 16 vCPUs (AMD EPYC, Intel Xeon).", "RPBE single point of a partly opened cut, in VASP (8 atoms): 182 s on 16 vCPUs (AMD EPYC).", "r²SCAN+rVV10 single point of the closed cell, in VASP (8 atoms): 219 s on 16 vCPUs (AMD EPYC).", "r²SCAN+rVV10 single point of a slab, in VASP, 2 runs (8 atoms): 403 to 529 s each on 16 vCPUs (AMD EPYC, Intel Xeon).", "r²SCAN+rVV10 single point of a partly opened cut, in VASP (8 atoms): 745 s on 16 vCPUs (AMD EPYC).", "a search of faces in a wider cell on the learned potential PET-MAD, 3 runs (16 to 32 atoms): 110 to 471 s each on 16 vCPUs (AMD EPYC, Intel Xeon).", "r²SCAN phonons and stiffness of the unstrained crystal, in VASP (32 atoms): 3,507 s on 32 vCPUs (AMD EPYC)."]}